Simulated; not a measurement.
{"material": "amorphous SiO₂/largely crystalline HfO₂ with an oxide layer of Na", "family": "dipole layers between amorphous silica and largely crystalline hafnia", "design": {"dopant": "Na", "codopant": null, "share": 50}, "added_cations_1e14_per_cm2": {"Na": 7.26}, "method": "Learned potentials made this structure. NEP89 quenched the two films, and PET-MAD relaxed them, and then, with every mass set to 25 u, melted the middle of the stack at 5000 K, held it at 3200 K for 4.5 ps, cooled it to 1400 K in 9 ps and then to 100 K, and relaxed it. r²SCAN at 500 eV (PAW, Γ point, dipole correction) then relaxed it for up to 12 steps, towards 0.12 eV/Å. Atoms tagged 0 stayed where the potentials put them, and those tagged 2 moved as one body. The undoped stacks' and crystalline oxides' values were calculated beforehand in the DFT code, with the same PAW files. A threshold shift is the vacuum step of a blank, which is the same stack with a layer of HfO₂, less this stack's.", "check_against_measurements": "This method missed its check: for six elements, differences between mean shifts were 0.32 V off, where 0.25 was allowed and predicting no change gives 0.44. That supports a large change's direction, and not its size. The other quantities are unchecked. No measured shift was compared for Na.", "limits": "There is no silicon channel, gate metal or fixed charge, and the layer was put at the interface by hand. The potentials have no explicit long-range electrostatics. PET-MAD's energies favour large dipoles more than r²SCAN's do, so it probably exaggerates differences between layers. The slab's free faces can set its gap. The melt's height is fixed by an assumed volume for each oxide, which the added thickness mostly repeats.", "note": "This is one small glass. Its step scatters from glass to glass by 0.6 to 1.2 V, depending on the layer, so only the mean of many is a prediction. A state's shares are as the DFT code divides it among the atoms, and another division would give other shares.", "zero_of_the_shifts": "The blank only adds HfO₂ to HfO₂, which should shift nothing, yet its vacuum step lies 0.26 ± 0.05 V from that of the stack with no layer, for an unknown cause. So the zero of these shifts is unsure by about that much, and those from the blank were mostly more negative than the measured ones.", "threshold_shift_of_all_cells_V": {"mean": -1.595, "standard_error": 0.097, "cells": 127, "mean_from_the_stack_with_no_layer": -1.33}, "r2SCAN": {"vacuum_step_hafnia_less_silica_eV": -0.709, "slab_gap_eV": 3.394, "highest_filled_state_shares": {"O": 0.93, "Si": 0.05, "Hf": 0.01, "Na": 0.01}, "lowest_empty_state_shares": {"O": 0.42, "Si": 0.01, "Hf": 0.54, "Na": 0.03}, "threshold_shift_V": -0.674, "largest_force_left_eV_per_angstrom": 1.153, "dopants": {"Na": {"effective_coordination_number": 3.89, "oxygen_bond_angstrom": 2.337, "share_of_its_oxygens_on_Si": 0.67, "share_of_its_oxygens_on_Hf": 0.44}}, "Si_O_Si_bridges": 44, "oxygens_on_one_Si": 8, "O_O_bonds": 0}, "structure_from_the_learned_potentials": {"cell_angstrom": [10.5, 10.5, 28.0], "elements": "O O O O O O O O Si O Si O O O Si O Si O O Si O Si O O Si Si Si O O O Si O O O Si O Si O O O Si O O O O O O O O Si Si Si Si O Si O O O O Si O O Si O Si O Si O O O Si Si Hf O O Hf Hf O O O O Hf O O O O O Hf O Hf O O O O Hf O O Hf O Hf O Hf O O O O O O Hf O O O O Hf Hf Hf O Hf O O Hf O O O Hf O Hf O O O Hf Hf O O Hf O Hf O O O Hf O Hf O Na Na Na Na O O Na Na O O Na Na", "tags": "001010101101101100101000000111100101010101101000101000101111001110101011212122221212212111121121211212122211222212112122112122122122112111121211111111111111", "positions_angstrom": [[5.346, 7.885, 5.578], [6.791, 5.822, 5.979], [6.436, 1.581, 10.233], [0.037, 2.566, 6.794], [8.952, 1.482, 12.924], [3.437, 4.273, 8.213], [8.509, 5.612, 12.365], [1.665, 0.792, 5.826], [4.056, 9.314, 11.312], [6.986, 3.704, 12.699], [1.586, 2.216, 6.588], [7.445, 4.702, 10.154], [10.001, 5.188, 9.638], [2.336, 8.826, 7.325], [7.728, 0.814, 9.647], [1.696, 3.255, 9.992], [7.77, 0.373, 6.427], [4.191, 5.452, 5.955], [5.75, 5.882, 11.817], [1.474, 7.513, 7.801], [6.996, 1.792, 14.505], [8.383, 5.905, 6.248], [7.542, 0.557, 8.023], [5.347, 9.317, 7.775], [9.937, 8.491, 6.038], [5.214, 8.133, 8.889], [2.143, 9.734, 5.963], [9.812, 7.333, 13.888], [5.567, 9.163, 11.889], [3.979, 8.37, 9.915], [9.866, 1.607, 11.593], [5.153, 6.782, 7.974], [8.458, 3.424, 8.114], [2.302, 3.251, 12.688], [2.932, 2.97, 9.028], [4.044, 0.388, 10.804], [5.375, 6.476, 6.377], [7.813, 9.934, 10.47], [8.534, 5.994, 7.873], [2.777, 9.072, 12.182], [9.028, 3.075, 6.616], [5.247, 3.667, 14.86], [1.447, 5.392, 11.358], [8.937, 9.77, 6.128], [10.209, 7.384, 11.244], [9.098, 7.178, 5.502], [3.725, 9.862, 5.522], [1.899, 6.135, 7.021], [9.082, 1.559, 10.137], [8.52, 4.809, 8.984], [6.936, 8.751, 11.128], [2.922, 4.879, 6.782], [5.168, 9.394, 6.146], [10.449, 7.977, 7.493], [8.356, 0.848, 14.323], [0.84, 8.941, 5.259], [6.528, 7.924, 9.78], [0.573, 0.575, 11.73], [10.353, 3.184, 11.755], [1.363, 3.727, 11.52], [6.382, 10.398, 5.713], [2.355, 1.893, 7.975], [0.462, 6.241, 10.376], [4.203, 2.742, 9.998], [6.05, 2.831, 13.686], [8.192, 1.866, 5.919], [5.008, 1.702, 10.949], [2.261, 3.598, 5.99], [1.452, 7.154, 9.386], [8.988, 4.465, 5.764], [9.123, 7.11, 12.493], [7.061, 5.041, 11.753], [3.893, 2.372, 22.316], [4.095, 2.129, 16.911], [2.604, 4.125, 22.686], [5.469, 7.614, 17.485], [1.228, 4.124, 21.216], [0.105, 9.374, 20.919], [7.885, 5.867, 20.725], [7.88, 9.369, 20.724], [6.639, 2.27, 17.135], [3.89, 9.372, 22.316], [7.0, 6.328, 16.87], [5.358, 5.873, 20.918], [5.044, 7.622, 22.737], [3.999, 3.938, 18.614], [2.632, 9.372, 20.733], [5.272, 3.827, 16.971], [1.686, 6.039, 17.174], [0.448, 4.354, 17.13], [1.437, 0.545, 19.034], [7.85, 7.621, 22.677], [9.481, 9.196, 17.032], [1.204, 2.294, 17.15], [1.227, 7.625, 21.217], [9.166, 0.78, 18.483], [2.599, 0.622, 22.687], [2.823, 9.356, 18.592], [6.728, 9.35, 17.132], [3.895, 5.872, 22.314], [9.23, 7.584, 18.925], [6.479, 4.124, 21.211], [6.691, 0.574, 19.091], [10.29, 7.625, 22.741], [5.046, 4.123, 22.738], [2.602, 7.625, 22.689], [3.981, 0.582, 18.907], [1.536, 4.132, 19.036], [9.138, 9.372, 22.308], [2.635, 5.876, 20.732], [0.108, 2.374, 20.92], [5.354, 9.374, 20.921], [4.468, 5.811, 17.023], [9.14, 2.373, 22.309], [5.385, 0.526, 17.476], [0.126, 0.501, 17.132], [5.041, 0.623, 22.74], [2.708, 2.274, 18.562], [7.848, 0.625, 22.673], [10.288, 0.623, 22.737], [0.245, 7.645, 17.541], [1.46, 7.727, 19.126], [7.851, 4.126, 22.686], [6.71, 7.615, 19.089], [6.471, 0.624, 21.208], [7.882, 2.381, 20.725], [8.117, 9.354, 18.586], [0.111, 5.875, 20.924], [10.293, 4.122, 22.739], [0.606, 4.239, 15.258], [1.225, 0.624, 21.215], [9.14, 5.871, 22.311], [9.578, 1.163, 15.484], [9.185, 3.891, 18.171], [6.474, 7.624, 21.207], [1.464, 9.371, 17.023], [3.034, 5.761, 18.626], [5.064, 2.046, 12.553], [9.638, 6.023, 16.973], [2.633, 2.37, 20.734], [8.111, 5.861, 18.438], [5.356, 2.374, 20.92], [7.921, 2.431, 18.647], [6.726, 4.21, 18.937], [1.155, 9.449, 10.386], [0.691, 9.049, 13.227], [0.358, 2.504, 14.073], [3.848, 5.878, 10.837], [4.26, 9.324, 17.042], [7.865, 8.041, 12.174], [2.832, 4.527, 14.433], [8.146, 8.102, 15.352], [8.016, 9.845, 14.26], [3.986, 7.578, 18.882], [2.652, 1.031, 12.584], [9.248, 5.237, 14.595]]}, "structure_after_r2SCAN": {"cell_angstrom": [10.5, 10.5, 28.0], "elements": "O O O O O O O O Si O Si O O O Si O Si O O Si O Si O O Si Si Si O O O Si O O O Si O Si O O O Si O O O O O O O O Si Si Si Si O Si O O O O Si O O Si O Si O Si O O O Si Si Hf O O Hf Hf O O O O Hf O O O O O Hf O Hf O O O O Hf O O Hf O Hf O Hf O O O O O O Hf O O O O Hf Hf Hf O Hf O O Hf O O O Hf O Hf O O O Hf Hf O O Hf O Hf O O O Hf O Hf O Na Na Na Na O O Na Na O O Na Na", "tags": "001010101101101100101000000111100101010101101000101000101111001110101011212122221212212111121121211212122211222212112122112122122122112111121211111111111111", "positions_angstrom": [[5.346, 7.885, 5.578], [6.791, 5.822, 5.979], [6.463, 1.514, 10.166], [0.037, 2.566, 6.794], [8.462, 1.457, 12.463], [3.437, 4.273, 8.213], [8.268, 5.673, 12.255], [1.665, 0.792, 5.826], [4.035, 9.243, 11.23], [6.347, 3.979, 12.323], [1.586, 2.216, 6.588], [7.299, 4.819, 10.011], [9.95, 5.195, 9.694], [2.336, 8.826, 7.325], [7.776, 0.754, 9.617], [1.705, 3.254, 9.994], [7.77, 0.373, 6.427], [4.191, 5.452, 5.955], [5.679, 6.357, 11.558], [1.474, 7.513, 7.801], [6.952, 2.468, 14.237], [8.383, 5.905, 6.248], [7.542, 0.557, 8.023], [5.347, 9.317, 7.775], [9.937, 8.491, 6.038], [5.214, 8.133, 8.889], [2.143, 9.734, 5.963], [9.681, 7.142, 14.082], [5.543, 9.139, 11.806], [3.948, 8.251, 9.886], [9.745, 1.644, 11.506], [5.153, 6.782, 7.974], [8.458, 3.424, 8.114], [2.164, 3.134, 12.674], [2.932, 2.97, 9.028], [4.03, 0.262, 10.576], [5.375, 6.476, 6.377], [7.878, 9.906, 10.488], [8.534, 5.994, 7.873], [2.804, 9.043, 12.193], [9.028, 3.075, 6.616], [4.598, 3.556, 14.408], [1.417, 5.335, 11.395], [8.937, 9.77, 6.128], [10.213, 7.284, 11.408], [9.098, 7.178, 5.502], [3.725, 9.862, 5.522], [1.899, 6.135, 7.021], [9.188, 1.463, 9.958], [8.52, 4.809, 8.984], [6.953, 8.742, 11.131], [2.922, 4.879, 6.782], [5.168, 9.394, 6.146], [10.449, 7.977, 7.493], [7.744, 1.023, 13.878], [0.84, 8.941, 5.259], [6.584, 8.009, 9.714], [0.446, 0.694, 11.941], [10.199, 3.22, 11.597], [1.258, 3.656, 11.516], [6.382, 10.398, 5.713], [2.355, 1.893, 7.975], [0.448, 6.209, 10.424], [4.232, 2.684, 9.914], [5.649, 2.966, 13.374], [8.192, 1.866, 5.919], [4.996, 1.563, 10.777], [2.261, 3.598, 5.99], [1.391, 7.124, 9.405], [8.988, 4.465, 5.764], [9.074, 7.048, 12.607], [6.815, 5.295, 11.51], [2.928, 1.746, 21.508], [3.225, 1.627, 16.166], [1.64, 3.499, 21.878], [4.481, 6.985, 16.722], [0.263, 3.498, 20.408], [-0.859, 8.748, 20.111], [6.921, 5.241, 19.917], [6.915, 8.743, 19.917], [5.686, 1.653, 16.398], [2.925, 8.746, 21.508], [5.8, 5.307, 16.306], [4.394, 5.247, 20.11], [4.079, 6.996, 21.929], [3.04, 3.485, 17.889], [1.667, 8.746, 19.925], [4.52, 3.492, 16.457], [0.658, 5.428, 16.287], [-0.543, 3.711, 16.385], [0.509, -0.095, 18.258], [6.885, 6.995, 21.869], [8.526, 8.706, 16.24], [0.396, 1.706, 16.436], [0.262, 6.999, 20.41], [8.235, 0.136, 17.83], [1.634, -0.004, 21.879], [1.858, 8.739, 17.778], [5.768, 8.657, 16.305], [2.931, 5.246, 21.506], [8.278, 6.962, 17.987], [5.514, 3.498, 20.403], [5.722, -0.086, 18.271], [9.326, 6.999, 21.933], [4.081, 3.497, 21.93], [1.637, 6.999, 21.881], [3.035, -0.036, 18.068], [0.574, 3.579, 18.241], [8.174, 8.746, 21.5], [1.671, 5.25, 19.924], [-0.857, 1.749, 20.112], [4.39, 8.748, 20.113], [3.305, 5.339, 16.194], [8.176, 1.747, 21.501], [4.44, -0.038, 16.648], [-0.75, -0.098, 16.53], [4.077, -0.002, 21.932], [1.889, 1.744, 17.774], [6.884, -0.001, 21.866], [9.324, -0.003, 21.93], [-0.788, 7.02, 16.463], [0.483, 7.09, 18.197], [6.887, 3.5, 21.878], [5.775, 6.992, 18.279], [5.507, -0.002, 20.4], [6.917, 1.755, 19.917], [7.156, 8.717, 17.781], [-0.854, 5.249, 20.117], [9.328, 3.496, 21.932], [-0.282, 3.614, 14.548], [0.26, -0.002, 20.408], [8.175, 5.245, 21.503], [8.96, 0.834, 14.961], [8.226, 3.258, 17.489], [5.51, 6.998, 20.4], [0.567, 8.809, 16.146], [1.949, 5.266, 17.818], [4.954, 1.846, 12.376], [8.578, 5.329, 16.144], [1.669, 1.744, 19.926], [7.192, 5.19, 17.71], [4.391, 1.748, 20.112], [6.992, 1.748, 17.866], [5.759, 3.524, 18.213], [0.8, 9.328, 10.883], [1.561, 8.33, 14.079], [0.526, 1.715, 14.079], [3.754, 5.858, 10.629], [3.277, 8.7, 16.173], [7.934, 8.162, 12.284], [1.938, 4.54, 14.371], [7.083, 8.342, 14.405], [6.702, 10.342, 13.86], [3.058, 7.025, 18.135], [2.676, 0.998, 12.486], [8.223, 4.225, 13.949]]}, "run_times": ["melt and quench of 2 cells with the learned potential PET-MAD, 64 runs (156 atoms): 2,113 to 5,849 s each on 4 vCPUs (AMD EPYC, Intel Xeon).", "r²SCAN relaxation, 127 runs (156 atoms): 108 to 734 s each on 16 vCPUs (AMD EPYC, Intel Xeon).", "HSE06 single point, 4 runs (156 atoms): 373 to 751 s each on 16 vCPUs (AMD EPYC, Intel Xeon)."]}